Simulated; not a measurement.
{"formula": "TaFeRuZn", "space_group": "F-43m", "property": "relaxed structure and formation energy", "method": {"name": "r²SCAN", "program": "dft", "known_error": "On magnetic metals in our tests, it missed measured formation enthalpies by 0.08 eV per atom and volumes by 2% on average. Its competing phases and elements may have used any of our builds. Put on one zero, their energies agreed within 0.13 meV per atom in nine of ten, but about one magnetic run in fifty ended in another state."}, "notes": ["A learned potential took the relaxation's first steps, and DFT finished it. No distortion of lower symmetry was looked for, except any that an order of spins or orbitals brings, so the crystal may be unstable against one.", "The values with spin–orbit coupling rest on a further run, with no atom moved and the spins started along c. All the others leave it out.", "The hull is built from a list of measured and predicted phases of these elements, in the same method. Most of those were relaxed by a learned potential and then loosely by DFT, which in a few left the potential's cell as it was.", "In our tests the cohesive energies of 22 transition metals missed by 0.4 eV per atom on average, and a compound carries its elements' errors in proportion.", "The states at the Fermi level are averaged over about 0.1 eV.", "Our list of phases has no other structure of this formula, so none was compared.", "r²SCAN puts the magnetic metals Cr, Fe and Co too low in energy beside many of their compounds, so one that has been made can seem unstable, most of all where that element is among its competing phases. In our tests, the formation energies of CoSb, Co₂P, Zr₂Co, HfCo₂, FeGe, FeSi and Cr₃Si lay about 0.1 to 0.2 eV per atom above measured ones, but those of Pt's alloys with Cr or Fe (CrPt₃, FePt, FePt₃ and Fe₃Pt) lay about as far below.", "r²SCAN can give a metal moments that are too large, or that the real one lacks, and can choose the wrong order."], "caution": "Some of these results are doubtful; see the notes after them.", "values": {"formation_energy_eV_per_atom": -0.142, "energy_above_hull_meV_per_atom": 131, "cohesive_energy_eV_per_atom": 5.24, "band_gap_eV": 0.0, "states_at_fermi_level_per_eV_per_atom": 0.33, "unenhanced_sommerfeld_coefficient_mJ_per_K2_per_mol_of_atoms": 0.77, "density_g_per_cm3": 11.94, "volume_Å3_per_atom": 14.02, "magnetic_order": "antiferromagnetic", "kind_of_order_is_decided_in_this_method": true, "net_moment_μB_per_formula_unit": 0.0, "formation_energy_with_spin_orbit_eV_per_atom": -0.146, "band_gap_with_spin_orbit_eV": 0.0, "states_at_fermi_level_with_spin_orbit_per_eV_per_atom": 0.33, "dimensions_of_bonding": 3, "is_polar": false, "nearest_neighbours_Å": {"Fe–Zn": 2.63, "Ta–Fe": 2.63, "Ta–Ru": 2.63}, "neighbours": {"Ta": "4 Fe at 2.63 Å, 4 Ru at 2.63 Å and 6 Zn at 3.04 Å", "Fe": "4 Zn at 2.63 Å, 4 Ta at 2.63 Å and 6 Ru at 3.04 Å", "Ru": "4 Ta at 2.63 Å, 4 Zn at 2.63 Å and 6 Fe at 3.04 Å", "Zn": "4 Fe at 2.63 Å, 4 Ru at 2.63 Å and 6 Ta at 3.04 Å"}, "lowest_mixture_of_other_formulas": [{"formula": "Ta2Ru3Zn", "space_group": "P4/mmm", "share_of_atoms": 0.5, "formation_energy_eV_per_atom": -0.466, "structure_is_from": "Alexandria"}, {"formula": "TaZn2", "space_group": "P6_3/mmc", "share_of_atoms": 0.25, "formation_energy_eV_per_atom": -0.16, "structure_is_from": "the Materials Project"}, {"formula": "Fe", "share_of_atoms": 0.25}], "energy_above_that_mixture_meV_per_atom": 131}, "structure": {"cell": {"a": 6.076}, "sites": [["Ta", "4a", 0, 0, 0], ["Fe", "4c", 0.25, 0.25, 0.25], ["Ru", "4d", 0.75, 0.75, 0.75], ["Zn", "4b", 0.5, 0.5, 0.5]], "relaxed_in": "r²SCAN", "before_relaxation": {"source": "a calculated one from the Open Quantum Materials Database", "space_group": "F-43m", "cell": {"a": 6.067}, "sites": [["Ta", "4a", 0, 0, 0], ["Fe", "4c", 0.25, 0.25, 0.25], ["Ru", "4d", 0.75, 0.75, 0.75], ["Zn", "4b", 0.5, 0.5, 0.5]]}}, "notes_on_the_results": {"notes": ["The formation energy is relative to bcc Ta, ferromagnetic bcc Fe, hcp Ru and hcp Zn.", "In its magnetic order, a distortion strains the crystal by up to 3.0%, which is averaged out in the structure that is given."]}, "run_times": {"relaxation_and_ground_state": ["The learned potential PET-OMat, first guess at the structure, which DFT may not use (4 atoms): 20 s on 4 vCPUs (AMD EPYC).", "r²SCAN single point, 8 runs: from 4 s (4 atoms, 9×9×9 k-mesh, light settings) to 48 s (8 atoms, 512 k-points, spin-polarised, light settings) on 4 vCPUs, summing to 2.5 min.", "r²SCAN single point, 7 runs (spin-polarised): from 8 s (16 atoms, 256 k-points, light settings) to 70 s (16 atoms, 1,024 k-points) on 16 vCPUs, summing to 3.6 min.", "r²SCAN relaxation, 3 runs (4 atoms, 9×9×9 k-mesh, spin-polarised): from 14 s (4 steps) to 20 s (6 steps) on 4 vCPUs (Intel Xeon), summing to 50 s.", "r²SCAN relaxation, 7 runs (spin-polarised): from 7 s (4 atoms, 16×16×16 k-mesh, 5 steps) to 88 s (8 atoms, 2,048 k-points, 5 steps) on 16 vCPUs, summing to 3.2 min.", "r²SCAN single point, 4 runs (spin-polarised, light settings): from 25 s (4 atoms, 1,024 k-points) to 63 s (8 atoms, 512 k-points) on 4 vCPUs (Intel Xeon), summing to 2.8 min.", "r²SCAN single point (8 atoms, 2,048 k-points, spin-polarised): 29 s on 16 vCPUs (AMD EPYC).", "r²SCAN relaxation (8 atoms, 392 k-points, spin-polarised, 6 steps): 59 s on 16 vCPUs (Intel Xeon).", "r²SCAN single point with band energies (16 atoms, 1,024 k-points, bands at 112 k-points, spin-polarised): 50 s on 16 vCPUs (AMD EPYC).", "r²SCAN single point with density of states (16 atoms, 75 k-points, 600-point k-mesh for the density of states, spin-polarised): 28 s on 16 vCPUs (Intel Xeon).", "r²SCAN+SOC single point with density of states (16 atoms, 75 k-points, 600-point k-mesh for the density of states): 30 s on 16 vCPUs (AMD EPYC).", "Together these used 3.1 vCPU-hours."]}}